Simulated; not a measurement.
{"formula": "CaYCuSi3", "space_group": "Fmmm", "property": "relaxed structure and formation energy", "method": {"name": "r²SCAN", "program": "dft", "known_error": "On alloys and other crystals with few anions or none in our tests, it missed measured formation enthalpies by 0.05 eV per atom and volumes by 1.5% on average. Its competing phases and elements may have used any of our builds. Put on one zero, their energies agreed within 0.13 meV per atom in nine of ten, but about one magnetic run in fifty ended in another state."}, "notes": ["A learned potential took the relaxation's first steps, and DFT finished it. No distortion of lower symmetry was looked for, except any that an order of spins or orbitals brings, so the crystal may be unstable against one.", "The hull is built from a list of measured and predicted phases of these elements, in the same method. Most of those were relaxed by a learned potential and then loosely by DFT, which in a few left the potential's cell as it was.", "In our tests the cohesive energies of 22 transition metals missed by 0.4 eV per atom on average, and a compound carries its elements' errors in proportion.", "The states at the Fermi level are averaged over about 0.1 eV.", "A label such as Si1 counts that element's sites, in the structure's order.", "The formation energy is relative to fcc Ca, hcp Y (ferromagnetic in r²SCAN, unlike the real metal; the moments lower that metal by about 40 meV per Y atom), fcc Cu and diamond Si.", "Our list of phases has no other structure of this formula, so none was compared."], "values": {"formation_energy_eV_per_atom": -0.666, "energy_above_hull_meV_per_atom": 18, "cohesive_energy_eV_per_atom": 4.68, "band_gap_eV": 0.0, "states_at_fermi_level_per_eV_per_atom": 0.38, "unenhanced_sommerfeld_coefficient_mJ_per_K2_per_mol_of_atoms": 0.91, "density_g_per_cm3": 3.97, "volume_Å3_per_atom": 19.29, "magnetic_order": "none", "dimensions_of_bonding": 3, "is_polar": false, "nearest_neighbours_Å": {"Cu–Si": 2.26, "Y–Si": 3.09, "Ca–Si": 3.11}, "neighbours": {"Ca": "8 Si (4 at 3.11 and 4 at 3.12 Å) and 4 Cu at 3.11 Å", "Y": "10 Si (2 at 3.09, 4 at 3.10 and 4 at 3.12 Å) and 2 Cu at 3.16 Å", "Cu": "3 Si (2 at 2.26 and 1 at 2.31 Å), 4 Ca at 3.11 Å and 2 Y at 3.16 Å", "Si1": "1 Cu at 2.31 Å, 2 Si at 2.35 Å, 2 Y at 3.09 Å and 4 Ca at 3.11 Å", "Si2": "1 Cu at 2.26 Å, 2 Si at 2.33 and 2.35 Å, 4 Y (2 at 3.10 and 2 at 3.12 Å) and 2 Ca at 3.12 Å"}, "shortest_distances_of_other_pairs_Å": {"Ca–Ca": 3.99, "Y–Y": 3.99}, "lowest_mixture_of_other_formulas": [{"formula": "Ca2CuSi3", "space_group": "Fmmm", "share_of_atoms": 0.5, "formation_energy_eV_per_atom": -0.568, "structure_is_by_analogy": true}, {"formula": "Y2CuSi3", "space_group": "Fmmm", "share_of_atoms": 0.5, "formation_energy_eV_per_atom": -0.8, "structure_is_from": "OQMD"}], "energy_above_that_mixture_meV_per_atom": 18}, "structure": {"cell": {"a": 7.98, "b": 8.337, "c": 13.916}, "sites": [["Ca", "8f", 0.25, 0.25, 0.25], ["Y", "8h", 0, 0.2429, 0], ["Cu", "8i", 0, 0, 0.3331], ["Si", "8i", 0, 0, 0.1673], ["Si", "16n", 0.2438, 0, 0.4164]], "relaxed_in": "r²SCAN", "before_relaxation": {"source": "a calculated one from the Open Quantum Materials Database", "space_group": "Fmmm", "cell": {"a": 8.008, "b": 8.25, "c": 13.99}, "sites": [["Ca", "8f", 0.25, 0.25, 0.25], ["Y", "8h", 0, 0.2431, 0], ["Cu", "8i", 0, 0, 0.3335], ["Si", "8i", 0, 0, 0.1674], ["Si", "16n", 0.2452, 0, 0.4167]]}}, "notes_on_the_results": {"notes": ["No lower state came from starting with parallel or opposed spins."]}, "run_times": {"relaxation_and_ground_state": ["The learned potential PET-MAD, first guess at the structure, which DFT may not use (12 atoms): 19 s on 4 vCPUs (AMD EPYC).", "r²SCAN single point, 6 runs (12 atoms): from 10 s (144 k-points, light settings) to 25 s (144 k-points, spin-polarised, light settings) on 4 vCPUs (AMD EPYC), summing to 1.8 min.", "r²SCAN single point, 5 runs: from 9 s (12 atoms, 400 k-points) to 17 s (24 atoms, 72 k-points, spin-polarised, light settings) on 16 vCPUs (AMD EPYC), summing to 70 s.", "r²SCAN relaxation (12 atoms, 189 k-points, 6 steps): 13 s on 16 vCPUs (AMD EPYC).", "r²SCAN single point with band energies (12 atoms, 180 k-points, bands at 193 k-points): 15 s on 16 vCPUs (AMD EPYC).", "Together these used 35 vCPU-minutes."]}}